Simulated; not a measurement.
{"material": "amorphous Al₇₈Hf₂₂ oxide", "family": "amorphous high-κ oxides", "design": {"base": "Al", "second": "Hf", "second_percent": 22, "third": null, "third_percent": 0, "fourth": null, "fourth_percent": 0, "nitrogen": 0}, "nominal_atomic_percent": {"Al": 29.89, "Hf": 8.43, "O": 61.69}, "method": "One cell of this glass, which learned potentials quenched from the melt and DFT then relaxed. One cell's values scatter about the glass's. Springs kept the hot anions from pairing. So fast a quench leaves more disorder than a real glass has, and the composition may really crystallise or unmix. VASP then calculated the cells in r²SCAN+rVV10 at one k-point, without spin. A cell counts as relaxed if no force is over 0.15 eV/Å. A learned potential proposes how the ions follow a strain or a field, and directions in which it slides are pinned. That can leave one cell's modulus a fifth too high. The moduli are Voigt's averages, an upper bound. Neighbours are counted within 1.32 times the cation's usual distance to its three nearest anions, and their means are over the cations. The mean bond length averages each kind of bond's median. The formation energy is from the elements' crystals and molecules, whose runs had their own cutoff and k-meshes, with no correction. The electrons' responses are plain r²SCAN's. The spectrum is of independent electrons on a finer mesh, with the empty bands raised by HSE06's shift. Tauc's line is fitted where α is 30,000 to 200,000 per cm, and no gap is given where it ends well below the cells' lowest transitions. The index is at 633 nm, from ε∞ in a finite field, with that spectrum's dispersion.", "check_against_measurements": {"summary": "Against measurements on dense films and bulk glasses of oxides and oxynitrides, this method's mean error, and its root-mean-square error in a change, were: density 1% low and 5% (45 cases); Young's modulus 18% low and 21% (29 cases); index 1% high and 3% (34 cases); dielectric constant κ 3% low and 37% (76 cases); Tauc gap 13% low and 23% (31 cases, and 1 with no value). Over amorphous materials of all sorts, they were 1% high and 2% for 50 bond lengths, and 1% high and 13% for 53 coordination numbers. No formation energy or thermal conductivity was compared.", "properties": {"density": {"bar": "met", "least_change_taken_as_resolved": "12%"}, "Young's modulus": {"bar": "missed, with an error in a change of 21% (23% among films), against a bar of 11% and 64% for predicting no change", "least_change_taken_as_resolved": "26%"}, "refractive index": {"bar": "missed, with an error in a change of 4.1% among films, against a bar of 3.5% and 19% for predicting no change", "least_change_taken_as_resolved": "7%"}, "dielectric constant κ": {"bar": "missed, with an error in a change of 37% (45% among films), against a bar of 15% and 90% for predicting no change", "least_change_taken_as_resolved": "57%"}, "Tauc gap": {"bar": "missed, with an error in a change of 23%, against a bar of 9% and 39% for predicting no change", "least_change_taken_as_resolved": "26%"}, "mean bond length": {"bar": "missed, with an error in a change of 2.7% among films, against a bar of 2% and 22% for predicting no change", "least_change_taken_as_resolved": "4%"}, "mean coordination number": {"bar": "missed, with an error in a change of 13% (15% among films), against a bar of 10% and 69% for predicting no change", "least_change_taken_as_resolved": "17%"}}}, "atoms_in_the_cell": {"Al": 30, "Hf": 8, "O": 61}, "density_g_per_cm3": 4.927, "youngs_modulus_gpa": 164.77, "mean_coordination": 4.921, "mean_bond_length_angstrom": 1.883, "formation_energy_ev_per_atom": -3.33, "static_dielectric_constant": 11.244, "refractive_index": 1.798, "tauc_gap_ev": 5.971, "bulk_modulus_gpa": 135.11, "shear_modulus_gpa": 63.532, "electronic_dielectric_constant": 3.171, "hse06_gap_between_levels_at_gamma_ev": 5.68, "failures": [], "structure_from_the_learned_potential": {"cubic_cell_side_angstrom": 10.279, "positions_angstrom": {"Al": [[1.745, 5.733, 2.092], [6.282, 10.082, 2.382], [8.877, 6.336, 2.161], [0.156, 7.573, 4.371], [2.911, 8.229, 3.645], [1.05, 9.311, 6.676], [7.449, 2.265, 8.271], [2.268, 7.069, 7.081], [3.849, 5.618, 4.432], [6.267, 1.964, 0.67], [9.03, 9.975, 5.653], [0.795, 1.746, 8.089], [0.056, 9.14, 1.722], [5.922, 3.377, 5.544], [9.416, 1.416, 10.116], [6.718, 0.728, 5.466], [3.527, 0.005, 1.378], [4.968, 7.674, 1.175], [5.04, 7.966, 6.124], [8.076, 8.639, 0.265], [1.496, 3.613, 4.659], [7.117, 5.243, 7.087], [7.26, 7.918, 4.314], [3.972, 4.64, 0.507], [1.371, 0.712, 3.952], [8.362, 4.337, 9.885], [8.906, 4.7, 4.693], [0.065, 4.762, 7.43], [4.952, 6.511, 8.679], [1.781, 9.761, 9.343]], "Hf": [[8.102, 7.941, 7.607], [8.959, 1.877, 2.957], [3.341, 4.047, 7.484], [5.232, 9.832, 8.888], [0.695, 6.668, 9.771], [6.423, 4.778, 2.45], [3.645, 0.946, 5.921], [1.574, 2.584, 1.611]], "O": [[0.176, 5.998, 1.356], [6.785, 2.11, 6.65], [2.707, 6.437, 3.331], [0.965, 1.089, 9.766], [7.291, 1.213, 2.035], [3.835, 8.689, 2.122], [2.748, 4.753, 5.556], [1.105, 8.316, 3.087], [1.856, 0.409, 7.497], [4.744, 9.571, 6.919], [7.05, 9.011, 9.059], [7.883, 2.574, 10.18], [8.291, 1.056, 4.684], [7.436, 9.762, 6.497], [7.892, 5.311, 1.002], [2.864, 9.804, 4.586], [4.011, 6.983, 7.229], [0.496, 2.426, 3.673], [0.451, 0.073, 5.35], [9.267, 1.721, 8.279], [9.92, 4.854, 9.232], [8.187, 3.796, 3.255], [8.924, 8.416, 4.701], [5.537, 3.538, 1.087], [1.936, 4.15, 2.877], [6.674, 7.362, 5.912], [0.042, 4.194, 5.639], [9.931, 2.561, 1.147], [1.366, 7.721, 5.717], [5.083, 0.732, 1.442], [1.133, 8.666, 0.354], [4.976, 5.943, 1.472], [1.53, 5.773, 7.913], [8.928, 8.05, 1.789], [8.914, 6.034, 6.975], [6.368, 9.476, 4.029], [4.272, 7.4, 4.69], [7.407, 4.443, 5.531], [7.517, 4.055, 8.335], [9.043, 10.104, 0.416], [1.322, 3.322, 7.661], [9.685, 9.13, 7.202], [3.423, 10.152, 9.892], [5.228, 4.53, 6.706], [3.889, 2.212, 7.433], [1.752, 8.332, 8.196], [7.25, 6.537, 3.2], [4.697, 7.883, 9.724], [9.733, 6.039, 3.812], [10.23, 0.271, 2.751], [4.275, 4.967, 9.08], [2.9, 3.247, 0.397], [6.468, 8.661, 1.314], [5.151, 4.457, 4.03], [6.604, 6.508, 8.243], [2.379, 0.896, 2.324], [5.258, 1.67, 4.891], [9.108, 7.535, 9.434], [2.377, 2.082, 5.002], [6.075, 1.32, 9.23], [2.5, 5.897, 0.51]]}}, "structure_relaxed_by_dft": {"cubic_cell_side_angstrom": 10.269, "positions_angstrom": {"Al": [[1.741, 5.722, 2.09], [6.284, 10.076, 2.373], [8.866, 6.324, 2.152], [0.161, 7.576, 4.355], [2.905, 8.221, 3.636], [1.059, 9.3, 6.664], [7.432, 2.261, 8.267], [2.268, 7.049, 7.063], [3.841, 5.618, 4.434], [6.255, 1.964, 0.666], [9.027, 9.97, 5.661], [0.785, 1.736, 8.08], [0.045, 9.145, 1.707], [5.912, 3.373, 5.536], [9.392, 1.416, 10.114], [6.713, 0.726, 5.469], [3.522, 0.007, 1.373], [4.962, 7.669, 1.173], [5.041, 7.952, 6.116], [8.068, 8.622, 0.257], [1.499, 3.614, 4.652], [7.097, 5.231, 7.086], [7.261, 7.916, 4.307], [3.973, 4.633, 0.516], [1.373, 0.715, 3.948], [8.365, 4.323, 9.88], [8.897, 4.719, 4.703], [0.067, 4.749, 7.422], [4.942, 6.508, 8.673], [1.777, 9.752, 9.326]], "Hf": [[8.1, 7.928, 7.597], [8.945, 1.886, 2.972], [3.339, 4.04, 7.495], [5.222, 9.823, 8.879], [0.714, 6.659, 9.755], [6.418, 4.772, 2.455], [3.648, 0.946, 5.907], [1.557, 2.572, 1.596]], "O": [[0.176, 5.994, 1.353], [6.768, 2.107, 6.648], [2.686, 6.432, 3.34], [0.957, 1.094, 9.768], [7.288, 1.223, 2.03], [3.834, 8.684, 2.119], [2.743, 4.75, 5.558], [1.106, 8.325, 3.074], [1.855, 0.398, 7.507], [4.743, 9.558, 6.908], [7.04, 9.0, 9.045], [7.866, 2.563, 10.163], [8.289, 1.059, 4.694], [7.432, 9.749, 6.497], [7.88, 5.299, 0.999], [2.848, 9.789, 4.59], [4.01, 6.975, 7.218], [0.505, 2.424, 3.661], [0.453, 0.087, 5.351], [9.249, 1.71, 8.272], [9.918, 4.843, 9.223], [8.192, 3.81, 3.258], [8.92, 8.42, 4.696], [5.526, 3.535, 1.091], [1.942, 4.141, 2.871], [6.675, 7.352, 5.901], [0.048, 4.194, 5.628], [9.896, 2.574, 1.148], [1.365, 7.709, 5.704], [5.082, 0.726, 1.427], [1.129, 8.663, 0.348], [4.973, 5.941, 1.481], [1.539, 5.756, 7.911], [8.918, 8.04, 1.786], [8.909, 6.018, 6.961], [6.374, 9.476, 4.022], [4.274, 7.4, 4.676], [7.397, 4.435, 5.531], [7.507, 4.051, 8.334], [9.034, 10.09, 0.421], [1.316, 3.308, 7.645], [9.687, 9.108, 7.194], [3.417, 10.151, 9.877], [5.215, 4.522, 6.706], [3.883, 2.195, 7.43], [1.756, 8.311, 8.185], [7.241, 6.53, 3.198], [4.687, 7.883, 9.715], [9.72, 6.045, 3.808], [10.222, 0.281, 2.745], [4.278, 4.962, 9.08], [2.892, 3.245, 0.395], [6.463, 8.652, 1.306], [5.139, 4.45, 4.033], [6.594, 6.504, 8.236], [2.387, 0.899, 2.326], [5.258, 1.671, 4.871], [9.1, 7.519, 9.423], [2.38, 2.086, 4.997], [6.061, 1.321, 9.22], [2.503, 5.896, 0.51]]}}, "run_times": ["melt and quench on the learned potential PET-MAD-S 1.6 (with VASP's single points, to correct its pressure), 6 runs (99 to 102 atoms): 4,713 to 5,421 s each on 4 vCPUs (AMD EPYC, Intel Xeon).", "r²SCAN+rVV10 relaxation in VASP, 6 runs (99 to 102 atoms): 201 to 443 s each on 16 vCPUs (AMD EPYC, Intel Xeon).", "r²SCAN response to a field in VASP, 4 runs (99 to 102 atoms): 662 to 1,265 s each on 16 vCPUs (AMD EPYC).", "r²SCAN+rVV10 force constants in VASP, 4 runs (99 to 102 atoms): 501 to 636 s each on 16 vCPUs (AMD EPYC).", "r²SCAN+rVV10 elastic constants in VASP, 6 runs (99 to 102 atoms): 636 to 1,034 s each on 16 vCPUs (AMD EPYC, Intel Xeon).", "HSE06 levels in VASP, 4 runs (99 to 102 atoms): 103 to 195 s each on 16 vCPUs (AMD EPYC, Intel Xeon).", "r²SCAN optical spectrum in VASP, 4 runs (99 to 102 atoms): 310 to 731 s each on 16 vCPUs (AMD EPYC, Intel Xeon)."]}